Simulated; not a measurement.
{"formula": "VB3", "space_group": "Amm2", "property": "relaxed structure and formation energy", "method": {"name": "r²SCAN", "program": "dft", "known_error": "On alloys and other crystals with few anions or none in our tests, it missed measured formation enthalpies by 0.05 eV per atom and volumes by 1.5% on average. Its competing phases and elements may have used any of our builds. Put on one zero, their energies agreed within 0.13 meV per atom in nine of ten, but about one magnetic run in fifty ended in another state."}, "notes": ["A learned potential took the relaxation's first steps, and DFT finished it. No distortion of lower symmetry was looked for, except any that an order of spins or orbitals brings, so the crystal may be unstable against one.", "The hull is built from a list of measured and predicted phases of these elements, in the same method. Most of those were relaxed by a learned potential and then loosely by DFT, which in a few left the potential's cell as it was.", "In our tests the cohesive energies of 22 transition metals missed by 0.4 eV per atom on average, and a compound carries its elements' errors in proportion.", "The states at the Fermi level are averaged over about 0.1 eV.", "A label such as V1 counts that element's sites, in the structure's order.", "The formation energy is relative to bcc V and α-rhombohedral B."], "values": {"formation_energy_eV_per_atom": -0.504, "energy_above_hull_meV_per_atom": 76, "cohesive_energy_eV_per_atom": 6.32, "band_gap_eV": 0.0, "states_at_fermi_level_per_eV_per_atom": 0.3, "unenhanced_sommerfeld_coefficient_mJ_per_K2_per_mol_of_atoms": 0.71, "density_g_per_cm3": 4.63, "volume_Å3_per_atom": 7.47, "magnetic_order": "none", "dimensions_of_bonding": 3, "is_polar": true, "nearest_neighbours_Å": {"B–B": 1.71, "V–B": 2.26}, "neighbours": {"V1": "12 B (2 at 2.28, 2 at 2.29 and 8 at 2.30 Å) and 8 V (1 at 2.97, 5 at 3.00 and 2 at 3.03 Å)", "V2": "12 B at 2.26 to 2.38 Å and 7 V (1 at 2.97, 4 at 3.00 and 2 at 3.03 Å)", "B1": "3 B (1 at 1.73 and 2 at 1.74 Å) and 6 V (2 at 2.28 and 4 at 2.30 Å)", "B2": "7 B (3 at 1.74, 2 at 1.81 and 2 at 1.95 Å)", "B3": "3 B (1 at 1.73 and 2 at 1.74 Å) and 6 V at 2.26 to 2.30 Å", "B4": "5 B at 1.71 to 1.95 Å and 3 V (1 at 2.30, 1 at 2.31 and 1 at 2.38 Å)"}, "lowest_mixture_of_other_formulas": [{"formula": "VB2", "space_group": "P6/mmm", "share_of_atoms": 0.75, "formation_energy_eV_per_atom": -0.774, "structure_is_from": "the Materials Project"}, {"formula": "B", "share_of_atoms": 0.25}], "energy_above_that_mixture_meV_per_atom": 76}, "structure": {"cell": {"a": 15.269, "b": 5.171, "c": 3.03}, "sites": [["V", "4c", 0.0981, 0, -0.0002], ["V", "4c", 0.2924, 0, 0], ["B", "4d", 0, 0.1669, 0.4998], ["B", "4e", 0.5, 0.1679, 0.252], ["B", "8f", 0.1966, 0.167, 0.5006], ["B", "8f", 0.3941, 0.1724, 0.5168]], "relaxed_in": "r²SCAN", "before_relaxation": {"source": "a calculated one from the Open Quantum Materials Database", "space_group": "Amm2", "cell": {"a": 15.301, "b": 5.177, "c": 3.033}, "sites": [["V", "4c", 0.0982, 0, 0], ["V", "4c", 0.2928, 0, 0.0003], ["B", "4d", 0, 0.1669, 0.5], ["B", "4e", 0.5, 0.1681, 0.2513], ["B", "8f", 0.1969, 0.167, 0.501], ["B", "8f", 0.3941, 0.1722, 0.5169]]}}, "notes_on_the_results": {"notes": ["Another structure of this formula, one from OQMD in space group C2/m, lies 41 meV per atom below the crystal. That structure has a formation energy of −0.545 eV per atom and 7.7 Å³ per atom, and is listed with 8 atoms in its primitive cell. On its own mesh of k-points, that structure's gap is zero in r²SCAN.", "No lower state came from starting with parallel or opposed spins.", "Its electrons could fill whole bands, but these overlap the next by at least 1.35 eV."]}, "run_times": {"relaxation_and_ground_state": ["The learned potential PET-OMat, first guess at the structure, which DFT may not use (16 atoms): 7 s on 4 vCPUs (AMD EPYC).", "r²SCAN single point, 2 runs (16 atoms): 12 s (288 k-points, light settings) and 19 s (96 k-points, spin-polarised) on 4 vCPUs (AMD EPYC).", "r²SCAN single point, 10 runs: from 9 s (16 atoms, 288 k-points, spin-polarised, light settings) to 19 s (32 atoms, 144 k-points, spin-polarised, light settings) on 16 vCPUs (AMD EPYC), summing to 2.0 min.", "r²SCAN relaxation (16 atoms, 441 k-points, 5 steps): 8 s on 16 vCPUs (AMD EPYC).", "r²SCAN single point with band energies (16 atoms, 400 k-points, bands at 312 k-points): 21 s on 16 vCPUs (AMD EPYC).", "Together these used 43 vCPU-minutes."]}}